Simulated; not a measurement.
{"formula": "La3Ag4Zn2", "space_group": "C2/m", "property": "Bader charges", "method": {"name": "r²SCAN, with Bader's analysis of the density", "program": "our DFT code", "known_error": "In our tests on over 100 crystals, our DFT code's and VASP's mean charges of an element differed by 0.01 e in the median, and by about 0.3 e at most, in perchlorates, where our DFT code's match a calculation with all the electrons."}, "notes": ["Sites are numbered by element in the order of the structure's list, and are given only where an element's atoms differ by 0.05 e or more.", "A Bader charge is not an oxidation state: in a salt it's usually smaller, and in an alloy it also counts how the atoms share the space.", "Our own script averages the atoms' charges, and gives any maximum of the density on a bond between two like atoms of a non-metal or metalloid to those atoms.", "Electrons between the atoms, as in an electride, count as an atom's unless the density has a maximum there."], "values": {"mean_charges_e": {"La": 1.42, "Ag": -0.86, "Zn": -0.42}, "charges_of_unlike_sites_e": {"Ag1": -0.89, "Ag2": -0.83}, "mean_basin_volumes_Å3": {"La": 23.6, "Ag": 25.8, "Zn": 20.9}}, "structure": {"cell": {"a": 11.078, "b": 4.724, "c": 8.995, "beta": 113.6}, "sites": [["La", "2a", 0, 0, 0], ["La", "4i", 0.3367, 0, 0.3343], ["Ag", "4i", 0.0621, 0, 0.388], ["Ag", "4i", 0.2816, 0, 0.9383], ["Zn", "4i", 0.3851, 0, 0.716]], "relaxed_in": "r²SCAN", "starting_structure": "a calculated one from the Alexandria database"}, "ground_state": {"method": "r²SCAN", "program": "our DFT code", "energy_above_hull_meV_per_atom": 6, "magnetic_order": "none"}, "run_times": {"this_property": ["Our DFT code, r²SCAN single point with Bader charges (9 atoms, 480 k-points): 20 s on 16 vCPUs (AMD EPYC)."]}}